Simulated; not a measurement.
{"series": "Exchange of X in VX4 with NH3, in the gas", "what_changes": "the ligand X", "about": "These values are gathered from the members' own records, and the series may have further members that aren't given here. A pair of members is compared in the methods that have both. The methods disagree on it if two put it in opposite orders, each by more than any stated margin, and it's otherwise too close to tell if one is within that margin. Signs are counted likewise. A percentage is null where the mean size is within the margin. Agreement between methods doesn't show that they're right.", "quantities": [{"quantity": "the reaction's enthalpy at 298 K, in kJ/mol", "methods_and_checks": ["Single points, in Gaussian bases, on PBE0-D3(BJ) structures, with shared vibrational and spin–orbit terms. CCSD(T) is in a triple-zeta basis, with MP2's correction to quadruple zeta. A member may never have been made. The check that follows covers only the members that are marked as within it. On 30 measured exchange enthalpies (nearly all the mean, per ligand, of replacing all of a centre's halides, methyls or hydrides with HF or water), ωB97M-V is off by a mean of 5 kJ/mol (11%), and passes the marks that were set beforehand."], "members": [{"member": "VH4 (X = H)", "note": "CCSD(T) is unsure for VH4, whose T1 diagnostic is 0.046. CCSD(T) is unsure for VH3(NH2), whose T1 diagnostic is 0.041.", "ωB97M-V": -127.4, "PBE0-D3(BJ)": -133.2, "r²SCAN-D4": -148.8, "ωB97M(2)": -145.0, "CCSD(T)": -142.7}, {"member": "VMe4 (X = Me)", "ωB97M-V": -109.7, "PBE0-D3(BJ)": -110.4, "r²SCAN-D4": -115.7, "ωB97M(2)": -117.7, "CCSD(T)": -117.0}, {"member": "VEt4 (X = Et)", "ωB97M-V": -109.7, "PBE0-D3(BJ)": -108.2, "r²SCAN-D4": -112.8, "ωB97M(2)": -114.5, "CCSD(T)": -113.0}, {"member": "VF4 (X = F)", "ωB97M-V": 45.4, "PBE0-D3(BJ)": 40.7, "r²SCAN-D4": 49.2, "ωB97M(2)": 43.9, "CCSD(T)": 30.2}, {"member": "VCl4 (X = Cl)", "ωB97M-V": 25.7, "PBE0-D3(BJ)": 30.6, "r²SCAN-D4": 35.0, "ωB97M(2)": 31.8, "CCSD(T)": 21.4}, {"member": "VBr4 (X = Br)", "note": "CCSD(T) is unsure for the saddle, whose T1 diagnostic is 0.100. Its own record has more doubts.", "ωB97M-V": 29.1, "PBE0-D3(BJ)": 38.4, "r²SCAN-D4": 41.7, "ωB97M(2)": 49.2, "CCSD(T)": 30.9}, {"member": "VI4 (X = I)", "note": "The DFT code warned of VI4 in CCSD(T) (reference not lowest), so that method's value is less sure.", "ωB97M-V": 25.0, "PBE0-D3(BJ)": 40.3, "r²SCAN-D4": 41.2, "ωB97M(2)": 61.2, "CCSD(T)": 33.9}, {"member": "V(NMe2)4 (X = NMe2, dimethylamido)", "ωB97M-V": 16.4, "PBE0-D3(BJ)": 18.8, "r²SCAN-D4": 20.3, "ωB97M(2)": 21.8}, {"member": "V(NEtMe)4 (X = NEtMe, ethylmethylamido)", "ωB97M-V": 14.6, "PBE0-D3(BJ)": 16.5, "r²SCAN-D4": 17.1, "ωB97M(2)": 19.9}, {"member": "V(NEt2)4 (X = NEt2, diethylamido)", "ωB97M-V": 11.4, "PBE0-D3(BJ)": 12.4, "r²SCAN-D4": 11.3, "ωB97M(2)": 16.2}, {"member": "V(OMe)4 (X = OMe, methoxo)", "ωB97M-V": 45.8, "PBE0-D3(BJ)": 46.8, "r²SCAN-D4": 54.1, "ωB97M(2)": 48.6, "CCSD(T)": 46.0}, {"member": "V(OEt)4 (X = OEt, ethoxo)", "ωB97M-V": 47.0, "PBE0-D3(BJ)": 46.7, "r²SCAN-D4": 52.6, "ωB97M(2)": 50.9}, {"member": "V(OiPr)4 (X = OiPr, isopropoxo)", "ωB97M-V": 52.4, "PBE0-D3(BJ)": 52.0, "r²SCAN-D4": 56.5, "ωB97M(2)": 57.0}, {"member": "V(OtBu)4 (X = OtBu, tert-butoxo)", "ωB97M-V": 61.8, "PBE0-D3(BJ)": 59.2, "r²SCAN-D4": 65.4, "ωB97M(2)": 65.0}], "agreement": {"margin": 4.0, "all methods": {"on_each_member's_sign": {"agree": 14, "disagree": 0}, "on_each_pair's_order": {"agree": 72, "disagree": 6, "too_close_to_tell": 13}}, "PBE0-D3(BJ) against ωB97M-V": {"on_each_member's_sign": {"agree": 14, "disagree": 0}, "on_each_pair's_order": {"agree": 80, "disagree": 0, "too_close_to_tell": 11}, "mean_difference": 1.63, "mean_absolute_difference_as_percent_of_the_mean_size": 7.2, "mean_absolute_difference_in_changes_between_members_as_percent_of_their_mean_size": 8.8}, "r²SCAN-D4 against ωB97M-V": {"on_each_member's_sign": {"agree": 14, "disagree": 0}, "on_each_pair's_order": {"agree": 80, "disagree": 0, "too_close_to_tell": 11}, "mean_difference": 2.81, "mean_absolute_difference_as_percent_of_the_mean_size": 13.9, "mean_absolute_difference_in_changes_between_members_as_percent_of_their_mean_size": 14.5}, "ωB97M(2) against ωB97M-V": {"on_each_member's_sign": {"agree": 14, "disagree": 0}, "on_each_pair's_order": {"agree": 74, "disagree": 6, "too_close_to_tell": 11}, "mean_difference": 4.32, "mean_absolute_difference_as_percent_of_the_mean_size": 17.2, "mean_absolute_difference_in_changes_between_members_as_percent_of_their_mean_size": 19.3}, "CCSD(T) against ωB97M-V": {"on_each_member's_sign": {"agree": 8, "disagree": 0}, "on_each_pair's_order": {"agree": 21, "disagree": 0, "too_close_to_tell": 7}, "mean_difference": -4.31, "mean_absolute_difference_as_percent_of_the_mean_size": 10.9, "mean_absolute_difference_in_changes_between_members_as_percent_of_their_mean_size": 11.6}}}, {"quantity": "the saddle point's enthalpy over the separate reactants at 298 K, in kJ/mol", "methods_and_checks": ["Single points, in Gaussian bases, on PBE0-D3(BJ) structures, with shared vibrational and spin–orbit terms. CCSD(T) is in a triple-zeta basis, with MP2's correction to quadruple zeta. A member may never have been made. The check that follows covers only the members that are marked as within it. A check on 9 measured activation energies (of β-hydride elimination from alkyls of B, Al and Ga, and of the decay of SiH4, Si2H6 and GeH4) missed its marks, as only 5 gave a saddle in PBE0. With ωB97M-V added for such saddles, 9 of the same cases give one, and ωB97M-V is off by a mean of 10 kJ/mol (6.3%), and most on Si2H6, whose saddle lies under its products. Its changes between like molecules are 83% off, and too few are clear for a verdict. Any complex of the two reactants isn't calculated here. Where a Lewis acid meets a base such as NH3 or H2O, the barrier from their complex can be higher by 100 kJ/mol or more."], "members": [{"member": "VH4 (X = H)", "note": "The saddle lies below the separate reactants, which first bind to each other. CCSD(T) is unsure for VH4, whose T1 diagnostic is 0.046. Its own record has more doubts.", "ωB97M-V": -41.6, "PBE0-D3(BJ)": -61.2, "r²SCAN-D4": -68.2, "ωB97M(2)": -61.1, "CCSD(T)": -60.7}, {"member": "VMe4 (X = Me)", "ωB97M-V": 72.9, "PBE0-D3(BJ)": 59.9, "r²SCAN-D4": 55.9, "ωB97M(2)": 62.7, "CCSD(T)": 59.1}, {"member": "VEt4 (X = Et)", "ωB97M-V": 74.4, "PBE0-D3(BJ)": 64.0, "r²SCAN-D4": 58.3, "ωB97M(2)": 64.8, "CCSD(T)": 62.8}, {"member": "VCl4 (X = Cl)", "ωB97M-V": 69.4, "PBE0-D3(BJ)": 57.6, "r²SCAN-D4": 55.5, "ωB97M(2)": 77.2, "CCSD(T)": 70.4}, {"member": "VBr4 (X = Br)", "note": "PBE0-D3(BJ) gave no saddle here that could be followed down to both sides, so for this barrier the structures and vibrations of the saddle and the reactants are ωB97M-V's. CCSD(T) is unsure for the saddle, whose T1 diagnostic is 0.100. Its own record has more doubts.", "ωB97M-V": 69.6, "PBE0-D3(BJ)": 55.0, "r²SCAN-D4": 49.8, "ωB97M(2)": 82.3}, {"member": "V(NMe2)4 (X = NMe2, dimethylamido)", "ωB97M-V": 71.7, "PBE0-D3(BJ)": 65.4, "r²SCAN-D4": 60.2, "ωB97M(2)": 64.0}, {"member": "V(NEtMe)4 (X = NEtMe, ethylmethylamido)", "ωB97M-V": 65.5, "PBE0-D3(BJ)": 62.0, "r²SCAN-D4": 55.3, "ωB97M(2)": 58.6}, {"member": "V(NEt2)4 (X = NEt2, diethylamido)", "ωB97M-V": 75.9, "PBE0-D3(BJ)": 72.9, "r²SCAN-D4": 67.7, "ωB97M(2)": 69.1}, {"member": "V(OMe)4 (X = OMe, methoxo)", "ωB97M-V": 53.2, "PBE0-D3(BJ)": 48.5, "r²SCAN-D4": 45.1, "ωB97M(2)": 51.3, "CCSD(T)": 48.5}, {"member": "V(OEt)4 (X = OEt, ethoxo)", "ωB97M-V": 53.6, "PBE0-D3(BJ)": 48.8, "r²SCAN-D4": 44.9, "ωB97M(2)": 53.5}, {"member": "V(OiPr)4 (X = OiPr, isopropoxo)", "ωB97M-V": 65.1, "PBE0-D3(BJ)": 61.8, "r²SCAN-D4": 56.9, "ωB97M(2)": 66.9}, {"member": "V(OtBu)4 (X = OtBu, tert-butoxo)", "ωB97M-V": 82.7, "PBE0-D3(BJ)": 76.8, "r²SCAN-D4": 75.1, "ωB97M(2)": 83.5}], "agreement": {"margin": 4.0, "all methods": {"on_each_member's_sign": {"agree": 12, "disagree": 0}, "on_each_pair's_order": {"agree": 37, "disagree": 13, "too_close_to_tell": 16}}, "PBE0-D3(BJ) against ωB97M-V": {"on_each_member's_sign": {"agree": 12, "disagree": 0}, "on_each_pair's_order": {"agree": 43, "disagree": 3, "too_close_to_tell": 20}, "mean_difference": -8.41, "mean_absolute_difference_as_percent_of_the_mean_size": 12.7, "mean_absolute_difference_in_changes_between_members_as_percent_of_their_mean_size": 22.7}, "r²SCAN-D4 against ωB97M-V": {"on_each_member's_sign": {"agree": 12, "disagree": 0}, "on_each_pair's_order": {"agree": 44, "disagree": 2, "too_close_to_tell": 20}, "mean_difference": -13.0, "mean_absolute_difference_as_percent_of_the_mean_size": 19.6, "mean_absolute_difference_in_changes_between_members_as_percent_of_their_mean_size": 24.4}, "ωB97M(2) against ωB97M-V": {"on_each_member's_sign": {"agree": 12, "disagree": 0}, "on_each_pair's_order": {"agree": 44, "disagree": 5, "too_close_to_tell": 17}, "mean_difference": -3.3, "mean_absolute_difference_as_percent_of_the_mean_size": 10.8, "mean_absolute_difference_in_changes_between_members_as_percent_of_their_mean_size": 37.4}, "CCSD(T) against ωB97M-V": {"on_each_member's_sign": {"agree": 5, "disagree": 0}, "on_each_pair's_order": {"agree": 7, "disagree": 1, "too_close_to_tell": 2}, "mean_difference": -9.64, "mean_absolute_difference_as_percent_of_the_mean_size": 16.1, "mean_absolute_difference_in_changes_between_members_as_percent_of_their_mean_size": 19.6}}}]}